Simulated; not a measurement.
{"formula": "Na3WO3N", "space_group": "Pmn2_1", "property": "refractive index and optical absorption", "method": {"name": "r²SCAN by independent particles, moved to HSE06's gap, without excitons, local fields, phonons or spin–orbit coupling", "program": "dft", "known_error": "In our tests on 54 crystals with direct gaps over 1.2 eV, it missed the refractive index measured below the gap by 3% on average, while Abbe numbers were about a quarter too high, and absorption near the edge was often only half the measured."}, "notes": ["If p, d or f levels of W form a band edge, spin–orbit coupling mixes them, which can brighten a weak or forbidden transition, though not one that parity forbids, and can shrink the spread between polarisations.", "The onsets share the error of HSE06's gap. In our tests on 35 oxides of early transition metals to which it gave over 4 eV, HSE06's gap was always wider than the measured one, mostly an edge of absorption, by 1.0 eV on average.", "The remaining notes are on the crystal's structure and ground state.", "In a wide-gap oxide of Ti, V, Nb, Ta, Mo or W, the gap in r²SCAN is typically 0 to 15% below the measured edge of absorption, by our tests."], "structure": {"cell": {"a": 7.305, "b": 6.2, "c": 5.567}, "sites": [["Na", "2a", 0, 0.1698, 0], ["Na", "4b", 0.2447, 0.3285, 0.4974], ["W", "2a", 0, 0.8287, 0.4869], ["O", "2a", 0, 0.1112, 0.5844], ["O", "4b", 0.2074, 0.6876, 0.5863], ["N", "2a", 0, 0.8256, 0.1716]], "relaxed_in": "r²SCAN", "starting_structure": "a calculated one from the Open Quantum Materials Database"}, "values": {"refractive_index_at_long_wavelengths": 1.75, "electronic_permittivity": 3.06, "refractive_index_at_589_nm": 1.78, "refractive_index_at_589_nm_by_polarisation": {"along a": 1.72, "along b": 1.72, "along c": 1.9}, "birefringence_at_long_wavelengths": 0.162, "birefringence_at_589_nm": 0.18, "abbe_number": 31, "onset_of_direct_absorption_at_1_per_μm_eV": 5.03, "onset_above_band_gap_eV": 0.32, "onset_of_direct_absorption_at_10_per_μm_eV": 5.62, "direct_absorption_at_589_nm_per_μm": 0, "efficiency_of_an_ideal_solar_cell_0.5_μm_thick_by_direct_absorption_percent": 0.0}, "ground_state": {"method": "r²SCAN", "program": "dft", "energy_above_hull_meV_per_atom": 0, "magnetic_order": "none"}, "notes_on_the_results": {"notes": ["Every transition is moved up by 0.89 eV, which makes the least direct gap 4.89 eV, as in HSE06. The band gap in HSE06 is 4.72 eV, and without phonons nothing is absorbed between the two.", "The transition across r²SCAN's least direct gap, at Γ, is weak: its Kane energy 2|p|²/m is 0.20 eV, as a mean over polarisations (0.61 along a, 0.00 along b and 0.00 along c). The first transition at that point whose mean Kane energy is 1 eV or more lies 1.37 eV higher.", "Some polarisation reaches 1 per μm at 4.91 eV, and at 5.31 eV all of them do, a spread of 0.40 eV. By axis, it is first reached at 4.91 eV along a, 5.03 eV along b and 5.31 eV along c.", "Up to 12 eV, the mean ε₂, smoothed by 0.1 eV, has peaks of 3.5 at 6.1 eV, 6.7 at 7.4 eV, 3.7 at 9.6 eV and 3.3 at 10.8 eV."]}, "run_times": {"this_property": ["HSE06 single point with band energies (16 atoms, 24 k-points, bands at 5 k-points): 22 s on 16 vCPUs (Intel Xeon).", "r²SCAN single point with independent-particle optics (16 atoms, 72 k-points, 36-point k-mesh for the optics, 127 bands, k·p interpolation between the k-points): 76 s on 4 vCPUs (Intel Xeon).", "r²SCAN single point with independent-particle optics (16 atoms, 72 k-points, 1 k-point for the optics, 40 empty bands): 37 s on 4 vCPUs (Intel Xeon).", "Together these used 13 vCPU-minutes."]}}